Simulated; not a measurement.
{"formula": "CaTaO2N", "space_group": "Pmc2_1", "property": "lattice thermal conductivity", "of": {"temperature_K": 300}, "method": {"name": "the phonons' Boltzmann equation with three-phonon, four-phonon and isotope scattering, and wave-like tunnelling between branches, on forces from r²SCAN", "program": "The DFT code, phono3py 4.13 and FourPhonon 1.3, with our own scripts for the force constants", "known_error": "In our test of r²SCAN near 300 K on 44 crystals that are bonded in three dimensions, it lay typically 13% above single crystals' measured values and 50% above polycrystals', and one in ten was off by a factor of 2."}, "notes": ["The crystal is taken as perfectly ordered, and any mixing of its elements on one kind of site, as in a solid solution, would usually lower the conductivity, and greatly if their masses differ widely.", "The conductivity is a mean over directions, for the perfect lattice as it is at 0 K, whether or not that survives to this temperature.", "The force constants were fitted to the forces in 70 randomly displaced supercells, with Born charges found by perturbation theory with r²SCAN.", "The strongest bonds set the cubic forces' share, which says little of a loosely held atom.", "The carriers' medians are weighted by the heat that each mode carries, and that of the free path needn't be the product of the other two. These medians follow whichever modes still carry the heat, so more scattering can raise them.", "Branches are counted from the lowest at each wavevector.", "The phonons' mesh has 315 wavevectors, and a listed mode's share of the heat is that of all its equivalent wavevectors together. The modes nearest Γ also stand for the longer waves that the mesh misses, so their shares, and those of the lowest frequencies, depend on the mesh.", "Tunnelling between branches is in the conductivity, and is left out of the shares of the heat and of the medians.", "An element's sites are numbered in the order in which the structure lists them.", "Wavevectors q are in the reciprocal axes of the conventional cell.", "The values leave out spin–orbit coupling.", "The remaining notes are on the crystal's structure and ground state.", "The gap in r²SCAN is typically 20 to 30% too narrow, by our tests."], "caution": "The crystal's structure or ground state is in some doubt; see the notes after the results.", "values": {"conductivity_W_per_m_K": 3.9, "conductivity_by_axis_W_per_m_K": {"a": 4.1, "b": 3.4, "c": 4.2}, "isotopically_pure_conductivity_W_per_m_K": 3.9, "conductivity_in_100_nm_grains_W_per_m_K": 3.0, "conductivity_by_axis_within_one_100_nm_grain_W_per_m_K": {"a": 3.2, "b": 2.5, "c": 3.4}, "frequency_below_which_heat_is_carried_in_100_nm_grains_cm-1": {"50%": 82, "90%": 427}, "percent_of_heat_by_the_lowest_three_branches_in_100_nm_grains": 55, "lattice_thermal_diffusivity_mm2_per_s": 1.5, "isochoric_heat_capacity_MJ_per_m3_K": 2.64, "heat_carriers": {"median_free_path_nm": 19, "median_speed_km_per_s": 3.1, "median_lifetime_ps": 6.1, "percent_of_heat_capacity_that_carries_half_the_heat": 0.73}, "frequency_below_which_heat_is_carried_cm-1": {"50%": 68, "90%": 359}, "percent_of_heat_by_frequency_cm-1": {"0 to 100": 69, "100 to 200": 12, "200 to 300": 6, "300 to 400": 5, "400 to 500": 2, "500 to 600": 2, "over 600": 4}, "percent_of_heat_by_branch": {"1": 20, "2": 28, "3": 18, "4": 3, "5": 2, "6": 2, "7 to 60": 28}, "modes_that_carry_the_most_heat": [{"branch": 2, "at": "q = (0, 1/9, 0)", "equivalent_wavevectors": 2, "frequency_cm-1": 25, "speed_km_per_s": 3.5, "lifetime_ps": 80, "percent_of_heat": 4.7}, {"branch": 3, "at": "q = (1/5, 0, 0)", "equivalent_wavevectors": 2, "frequency_cm-1": 59, "speed_km_per_s": 6.7, "lifetime_ps": 13, "percent_of_heat": 3.8}, {"branch": 2, "at": "q = (1/5, 0, 0)", "equivalent_wavevectors": 2, "frequency_cm-1": 32, "speed_km_per_s": 3.5, "lifetime_ps": 39, "percent_of_heat": 3.2}, {"branch": 2, "at": "q = (0, 0, 1/7)", "equivalent_wavevectors": 2, "frequency_cm-1": 34, "speed_km_per_s": 3.8, "lifetime_ps": 30, "percent_of_heat": 2.9}, {"branch": 1, "at": "q = (1/5, 0, 0)", "equivalent_wavevectors": 2, "frequency_cm-1": 32, "speed_km_per_s": 3.5, "lifetime_ps": 35, "percent_of_heat": 2.9}, {"branch": 3, "at": "q = (0, 0, 1/7)", "equivalent_wavevectors": 2, "frequency_cm-1": 57, "speed_km_per_s": 6.1, "lifetime_ps": 12, "percent_of_heat": 2.8}, {"branch": 1, "at": "q = (1/5, 1/9, 1/7)", "equivalent_wavevectors": 8, "frequency_cm-1": 49, "speed_km_per_s": 3.1, "lifetime_ps": 14, "percent_of_heat": 2.6}, {"branch": 1, "at": "q = (0, 1/9, 1/7)", "equivalent_wavevectors": 4, "frequency_cm-1": 39, "speed_km_per_s": 3.2, "lifetime_ps": 24, "percent_of_heat": 2.5}], "heat_capacity_weighted_anharmonic_linewidth_percent_of_frequency": 2.5, "cubic_forces_at_classical_thermal_displacements_percent_of_harmonic": 13, "four_phonon_percent_of_heat_carrying_phonons_scattering": 7, "tunnelling_percent_of_conductivity": 16}, "structure": {"cell": {"a": 7.788, "b": 5.559, "c": 5.667}, "sites": [["Ca", "2a", 0, 0.2352, 0], ["Ca", "2b", 0.5, 0.2565, 0.0825], ["Ta", "4c", 0.2543, 0.2645, 0.5469], ["O", "2a", 0, 0.329, 0.5475], ["O", "2b", 0.5, 0.1531, 0.5026], ["O", "4c", 0.2034, 0.0378, 0.2348], ["N", "4c", 0.2953, 0.4643, 0.8154]], "relaxed_in": "r²SCAN", "starting_structure": "a calculated one from the Materials Project"}, "ground_state": {"method": "r²SCAN", "program": "dft", "energy_above_hull_meV_per_atom": 1, "magnetic_order": "none"}, "notes_on_the_results": {"notes": ["The conductivity would be 7% higher without four-phonon scattering, and unchanged in the relaxation-time approximation.", "Our own correction for the longest sound waves, which phono3py's mesh samples poorly, gives 14% of the conductivity.", "The grains' walls are taken to scatter every phonon. The conductivity in grains includes 0.64 W/(m K) of tunnelling, which was calculated again with the walls' scattering added to the modes' widths. The values by axis within one grain include tunnelling.", "Tunnelling isn't calculated again for the mean values without four-phonon scattering and with one isotope of each element, but is held at 0.64 W/(m K).", "By the fitted force constants, the lowest optical mode at Γ is 85 cm⁻¹, moving the atoms mostly along c, with 96% of its kinetic energy on Ta; and the lowest mode of the waves that double the cell, at q = (1/2, 0, 0), is 67 cm⁻¹, moving the atoms mostly along c, with 82% of its kinetic energy on Ta and 13% on Ca (13% on Ca1). A mode can be low because its atoms are heavy, so these shares needn't show which atom is held most loosely.", "A separate calculation of its harmonic spectrum, by frozen waves, found no imaginary mode at its own wavevectors.", "The remaining notes are on the crystal's structure and ground state.", "Learned potentials relaxed some other structures of this formula and put them higher, and DFT didn't calculate them, so one may still be lower."]}, "run_times": {"this_property": ["Drawing of randomly displaced supercells: 2 s on 4 vCPUs (AMD EPYC).", "r²SCAN single point, 68 runs: from 7 s (80 atoms, 4 k-points) to 23 s (100 atoms, 6 k-points) on 16 vCPUs (AMD EPYC), summing to 16 min.", "r²SCAN single point, 6 runs (60 atoms, 6 k-points): 20 to 25 s each on 4 vCPUs (AMD EPYC), summing to 2.3 min.", "r²SCAN DFPT permittivity and Born charges with their ground state (20 atoms, 72 k-points, further k-points of its own for the field's response): 60 s on 16 vCPUs (AMD EPYC).", "phono3py and FourPhonon, phonon Boltzmann transport with three-phonon scattering and randomly sampled four-phonon processes, after a fit of force constants to given forces (20 atoms, 315 three-phonon q-points): 11 min on 16 vCPUs (AMD EPYC).", "Together these used 7.6 vCPU-hours."]}}